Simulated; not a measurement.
{"material": "amorphous Ga₃₀As₆Te₆₄", "nominal_atomic_percent": {"As": 6.0, "Ga": 30.0, "Te": 64.0}, "how_its_cells_were_made": "A learned potential (a NEP) cooled 6 melts of about 100 atoms (starting temperature 1200 K) at 0.7 K/ps, under 0.3 GPa, and another, PET-MAD, annealed them. VASP, in r²SCAN+rVV10 without spin, then relaxed each glass's atoms and volume at 0 K. The melts were cooled under a load, which was chosen to bring six trial glasses near their measured densities. So fast a quench leaves more disorder than a real glass has, and the composition may really crystallise or unmix.", "cell": "Number 2 of 6. One cell's values scatter about the glass's.", "atoms_in_the_cell": {"As": 6, "Ga": 30, "Te": 64}, "structure": {"method": "A learned potential's quench, last relaxed in r²SCAN+rVV10 by our DFT code.", "cubic_cell_side_angstrom": 14.875, "positions_angstrom": {"As": [[0.17, 1.03, 12.21], [12.1, 0.29, 4.78], [4.19, 14.66, 12.2], [6.49, 8.61, 9.23], [5.18, 14.85, 14.52], [7.65, 4.62, 8.82]], "Ga": [[8.02, 5.4, 4.21], [5.56, 2.79, 2.72], [13.38, 4.91, 14.2], [10.51, 12.59, 10.17], [14.26, 14.07, 4.26], [0.69, 2.07, 5.93], [2.84, 0.06, 3.69], [5.83, 11.6, 4.18], [10.69, 7.94, 4.85], [3.47, 9.26, 5.98], [8.73, 3.95, 0.53], [9.37, 9.41, 12.09], [11.71, 5.23, 2.6], [9.46, 1.65, 8.92], [1.02, 7.44, 7.02], [7.54, 6.04, 12.45], [14.63, 2.5, 1.95], [11.52, 11.48, 3.06], [2.57, 1.23, 9.47], [4.7, 8.73, 12.53], [4.79, 12.5, 0.54], [6.17, 1.33, 8.43], [13.23, 0.98, 9.13], [0.5, 8.28, 13.28], [14.17, 9.79, 5.33], [12.86, 12.0, 12.38], [1.62, 11.66, 13.21], [0.45, 4.52, 9.42], [4.76, 7.62, 2.33], [8.48, 13.25, 1.45]], "Te": [[3.55, 6.98, 7.26], [8.22, 14.85, 7.32], [9.05, 9.06, 9.52], [5.82, 3.61, 7.24], [13.85, 6.45, 12.07], [2.12, 3.26, 7.82], [13.95, 6.34, 8.25], [0.46, 3.2, 14.41], [11.05, 0.33, 10.49], [9.24, 6.08, 1.92], [7.77, 13.4, 3.97], [6.74, 12.45, 12.39], [6.73, 9.43, 2.87], [1.63, 5.33, 11.62], [2.09, 8.48, 11.16], [3.4, 2.29, 11.73], [0.46, 14.45, 9.81], [11.77, 13.44, 6.73], [3.98, 2.04, 0.76], [8.4, 7.28, 5.93], [7.5, 2.55, 10.51], [10.2, 11.84, 12.79], [0.09, 7.41, 4.37], [1.12, 10.17, 7.14], [10.03, 5.45, 11.7], [13.5, 3.07, 10.67], [0.93, 3.7, 3.93], [6.66, 4.14, 13.94], [12.83, 11.41, 9.85], [8.11, 2.08, 2.32], [11.92, 2.62, 1.99], [14.27, 10.55, 14.14], [7.1, 11.18, 0.48], [4.37, 14.4, 8.72], [11.08, 3.38, 14.1], [0.65, 0.02, 2.07], [7.8, 0.05, 14.29], [1.37, 14.38, 5.97], [4.7, 1.47, 4.8], [5.36, 10.63, 10.64], [2.66, 8.85, 3.48], [1.97, 14.22, 13.68], [11.85, 9.56, 6.6], [9.04, 3.05, 4.86], [7.39, 8.4, 13.55], [12.34, 5.87, 5.03], [1.82, 11.25, 10.7], [10.65, 9.15, 2.49], [12.98, 2.01, 6.64], [14.13, 11.56, 3.41], [13.18, 6.74, 1.09], [10.12, 11.65, 5.35], [1.44, 6.99, 0.51], [3.63, 12.49, 2.92], [3.53, 10.41, 14.48], [10.04, 3.92, 7.75], [13.18, 14.43, 13.45], [5.39, 5.32, 3.69], [5.65, 6.51, 10.63], [8.37, 12.33, 8.69], [5.3, 10.98, 6.59], [11.06, 13.46, 1.48], [4.16, 6.76, 14.72], [11.06, 7.61, 13.11]]}}, "density": {"method": "The volume that VASP's r²SCAN+rVV10 gave after the learned potential's quench.", "known_error": "It was about 4% under the measured density in 32 chalcogenide glasses and films.", "g_per_cm3": 5.4}, "thermal_conductivity": {"method": "Calculated by the harmonic theory of Allen and Feldman, in r²SCAN+rVV10 without spin, by our plane-wave PAW DFT code. That relaxed the cell's atoms again at its volume, to 0.003 eV/Å, and found its force constants by perturbation theory, at 420 eV and Γ. They were interpolated to 4×4×4 wavevectors, with the long-ranged forces of the Born charges. A mode's diffusivity sums its couplings to the others by the heat flux, and we gave that sum's delta function a Gaussian's standard deviation of 0.33 meV, which is four spacings of the lower half of the modes. The modes have Bose–Einstein statistics, and the structure is frozen at every temperature. Anharmonicity, the long free paths of sound waves, any electrons' heat and a film's interfaces are left out.", "known_error": "It usually reads low, and it failed its check on changes. For about 35 chalcogenide glasses and films at room temperature, it gave a median of about 0.75 of the measured value, and 0.6 to 1.15 for eight in ten. Most bulk selenides read about 0.7, as did Ge₂Sb₂Te₅, the best-measured film, while one laboratory's films and two Te-rich glasses mostly read high. It followed the changes among bulk Ge–Ga–Se glasses, but among like tellurides it did worse than assuming none. Other temperatures are unchecked, and many such glasses soften or crystallise below 600 K.", "at_300_k_w_per_m_k": 0.152, "along_x_y_and_z_at_300_k_w_per_m_k": [0.169, 0.156, 0.131], "by_temperature_w_per_m_k": {"100 K": 0.14, "150 K": 0.147, "200 K": 0.15, "250 K": 0.151, "300 K": 0.152, "400 K": 0.153, "500 K": 0.153, "600 K": 0.153}}, "dielectric_response": {"method": "Perturbation theory in r²SCAN+rVV10 by our DFT code, on one shifted k-point, with the ions' part from the harmonic modes at Γ. One soft mode can dominate that part in a cell.", "known_error": "These weren't checked against measurements, and defect levels in a quenched cell's gap can inflate them. In 99 chalcogenide cells the electronic constant was a median 6% above that of a method in VASP, and the static one 9%. In this cell, the program warned that the k-points may be too few for this response.", "electronic_dielectric_constant": 11.9, "static_dielectric_constant": 22.8, "mean_born_charges_e": {"As": 1.72, "Ga": 2.36, "Te": -1.27}}, "run_times": ["r²SCAN+rVV10 relaxation, perturbation theory with a field and Allen–Feldman sums in our DFT code (100 atoms): 4,712 s on 16 vCPUs (AMD EPYC)."]}